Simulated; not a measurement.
{"formula": "Ca3PdN", "space_group": "Pm-3m", "property": "plasma frequency and Fermi velocity", "method": {"name": "r²SCAN", "program": "The DFT code and BoltzTraP2 26.3.1", "known_error": "In our tests on 28 metals, its plasma frequencies missed the measured ones by 13% in the median and were mostly too high, most of all in the magnets Fe and FeSn, at 1.7 and 2.6 times the measured."}, "notes": ["BoltzTraP2 interpolated the bands from 85 irreducible k-points. The sums over the Fermi surface are at 300 K, without spin–orbit coupling. The plasma frequency is Drude's, unscreened. All electrons are taken to have one mean free path λ, which isn't calculated. Correlations that make electrons heavier are left out."], "values": {"plasma_frequency_eV": 3.69, "rms_fermi_velocity_1e5_m_per_s": 4.89, "resistivity_times_mean_free_path_1e-16_ohm_m2": 20.0}, "structure": {"cell": {"a": 4.776}, "sites": [["Ca", "3c", 0, 0.5, 0.5], ["Pd", "1a", 0, 0, 0], ["N", "1b", 0.5, 0.5, 0.5]], "relaxed_in": "r²SCAN", "starting_structure": "a calculated one, made by putting other elements into a structure from the Materials Project or the Crystallography Open Database and relaxing it with the learned potential PET-OMat"}, "ground_state": {"method": "r²SCAN", "program": "dft", "energy_above_hull_meV_per_atom": 58, "magnetic_order": "none"}, "notes_on_the_results": {"notes": ["On their own k-mesh, these sums have 0.48 states per eV and atom at the Fermi level."]}, "run_times": {"this_property": ["r²SCAN single point with band energies, 3 runs (5 atoms, 500 k-points): from 9 s (bands at 40 k-points) to 12 s (bands at 320 k-points) on 4 vCPUs (AMD EPYC), summing to 32 s.", "BoltzTraP2, band interpolation and Boltzmann transport, 2 runs (5 atoms, 2 bands): 6 s (40 irreducible k-points) and 6 s (85 irreducible k-points) on 4 vCPUs (Intel Xeon).", "Together these used 2.9 vCPU-minutes."]}}